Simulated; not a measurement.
{"formula": "MgWO4", "space_group": "P2/c", "property": "Seebeck coefficient against doping and temperature", "of": {"carriers": "holes"}, "method": {"name": "Boltzmann equation at a constant relaxation time, on HSE06's bands with spin–orbit coupling, as our own script fitted them to its levels and r²SCAN's", "program": "The DFT code and BoltzTraP2 26.3.1", "known_error": "In our only tests with gaps over 1 eV in r²SCAN, on three oxides and TiCoSb, whose gaps reach 2.2 eV, it fell short of all 14 measured coefficients, typically by a third."}, "notes": ["BoltzTraP2 interpolated the bands from 372 k-points that symmetry leaves distinct, and misses further points near the edges by about 2 meV.", "Each mass is that of one parabolic band with as many holes and the same conductivity or Seebeck coefficient.", "The values without an axis are for grains of all orientations side by side. In so low a symmetry the axes are the conductivity's principal ones, which are found anew at each doping and temperature.", "While one sign of carrier conducts, the coefficient depends on how the relaxation time changes with energy, and not on its length. The second set of values has scattering in proportion to the density of states, which in doped crystals missed measurements by more, nearly always falling short, and sometimes had the wrong sign.", "Doping only moves the Fermi level in the static crystal's bands, which is crude at 10²¹ per cm³. Phonon drag and polarons are left out, and whether the crystal can be so doped or so heated isn't calculated.", "The remaining notes are on the crystal's structure and ground state.", "In a wide-gap oxide of Ti, V, Nb, Ta, Mo or W, the gap in r²SCAN is typically 0 to 15% below the measured edge of absorption, by our tests."], "caution": "Some of these results are doubtful; see the notes after them.", "values": {"net_doping_per_cm3": [1e+18, 1e+19, 1e+20, 1e+21], "seebeck_coefficient_microvolt_per_K": {"300 K": [741, 543, 348, 171], "600 K": [833, 635, 437, 243], "900 K": [867, 669, 470, 273]}, "seebeck_coefficient_with_scattering_by_density_of_states_microvolt_per_K": {"300 K": [654, 456, 261, 94], "600 K": [770, 572, 375, 190], "900 K": [830, 631, 433, 240]}, "seebeck_coefficient_by_axis_microvolt_per_K": {"best conducting": {"300 K": [738, 540, 344, 166], "600 K": [830, 632, 434, 240], "900 K": [864, 666, 467, 270]}, "second": {"300 K": [758, 560, 365, 188], "600 K": [843, 644, 446, 250], "900 K": [873, 675, 477, 278]}, "third": {"300 K": [729, 531, 336, 160], "600 K": [828, 630, 432, 240], "900 K": [865, 667, 469, 272]}}, "conductivity_over_relaxation_time_1e18_per_ohm_m_s": {"300 K": [0.0093, 0.093, 0.92, 8.2], "600 K": [0.0067, 0.067, 0.67, 6.3], "900 K": [0.0054, 0.054, 0.53, 5.1]}, "conductivity_over_relaxation_time_by_axis_1e18_per_ohm_m_s": {"best conducting": {"300 K": [0.014, 0.14, 1.4, 12], "600 K": [0.01, 0.1, 0.99, 9.3], "900 K": [0.0078, 0.078, 0.78, 7.5]}, "second": {"300 K": [0.0073, 0.073, 0.72, 6.8], "600 K": [0.0059, 0.059, 0.59, 5.7], "900 K": [0.0049, 0.049, 0.48, 4.7]}, "third": {"300 K": [0.0064, 0.064, 0.63, 5.3], "600 K": [0.0043, 0.043, 0.43, 4.0], "900 K": [0.0034, 0.034, 0.34, 3.2]}}, "fermi_level_below_the_valence_band_top_eV": {"300 K": [-0.16, -0.1, -0.04, 0.04], "600 K": [-0.38, -0.26, -0.14, -0.02], "900 K": [-0.63, -0.45, -0.27, -0.08]}, "conductivity_mass_in_electron_masses": {"300 K": [3.0, 3.0, 3.1, 3.4], "600 K": [4.2, 4.2, 4.2, 4.5], "900 K": [5.3, 5.3, 5.3, 5.5]}, "seebeck_mass_in_electron_masses": {"300 K": [6.8, 6.8, 6.9, 7.4], "600 K": [6.9, 6.9, 6.9, 6.9], "900 K": [6.0, 6.0, 6.0, 5.9]}, "highest_power_factor_over_relaxation_time_1e10_W_per_m_K2_s": {"300 K": 24, "600 K": 37, "900 K": 38}, "doping_at_that_power_factor_per_cm3": {"300 K": 1e+21, "600 K": 1e+21, "900 K": 1e+21}, "seebeck_coefficient_at_that_power_factor_microvolt_per_K": {"300 K": 171, "600 K": 243, "900 K": 273}, "gap_of_these_bands_eV": 4.86}, "structure": {"cell": {"a": 4.685, "b": 5.687, "c": 4.923, "beta": 90.5}, "sites": [["Mg", "2e", 0, 0.1712, 0.25], ["W", "2f", 0.5, 0.6827, 0.25], ["O", "4g", 0.243, 0.1229, 0.5995], ["O", "4g", 0.284, 0.3925, 0.0634]], "relaxed_in": "r²SCAN", "starting_structure": "a measured one from the Crystallography Open Database"}, "ground_state": {"method": "r²SCAN", "program": "dft", "energy_above_hull_meV_per_atom": 0, "magnetic_order": "none"}, "notes_on_the_results": {"notes": ["The bands are r²SCAN's, corrected by a fit to HSE06's own levels at 46 k-points. Near the edges the fit misses a point that is left out of it by about 8 meV, on average.", "The bands have a gap of 4.86 eV, against a gap of 3.79 eV in r²SCAN with spin–orbit coupling.", "Within 0.3 eV of their top, the valence bands have maxima at a point near k = (0.26, 0, −0.25) (2 valleys), at the zone-boundary point k = (0.5, 0, 0) (one valley, 0.01 eV lower), at a point near k = (0, 0.15, 0) (2 valleys, 0.05 eV lower) and at Γ (one valley, 0.07 eV lower). Here k is in the reciprocal axes of the conventional cell. Valleys with a barrier of under 15 meV between them count as one.", "The highest power factor is sought among the dopings of 10¹⁷ to 10²¹ per cm³ that give the coefficient the carriers' own sign, and leave the Fermi level within 0.5 eV of the gap. At 300, 600 and 900 K it is still rising at one of those limits.", "The remaining notes are on the crystal's structure and ground state.", "Only estimates put some other structures of this formula higher, so one may still be lower. They rest partly on a stored DFT result in the DFT code's r²SCAN, and partly on a structure that a learned potential relaxed, and DFT didn't."]}, "run_times": {"this_property": ["r²SCAN+SOC single point with band energies, 6 runs (12 atoms, 72 k-points): from 13 s (bands at 34 k-points) to 70 s (bands at 140 k-points) on 16 vCPUs, summing to 3.6 min.", "Gaussian-process model of a hybrid's correction to the bands, 3 runs: 2 s each on 4 vCPUs (Intel Xeon), summing to 6 s.", "HSE06+SOC single point with band energies, 2 runs (12 atoms, 36 k-points, light settings): 5.9 min (bands at 14 k-points) and 6.0 min (bands at 18 k-points) on 16 vCPUs.", "BoltzTraP2, band interpolation and Boltzmann transport (12 atoms, 13 bands, 372 irreducible k-points): 9 s on 4 vCPUs (Intel Xeon).", "BoltzTraP2, band interpolation and search for valleys (12 atoms, 13 bands, 372 irreducible k-points): 4 s on 4 vCPUs (Intel Xeon).", "Together these used 4.2 vCPU-hours."]}}